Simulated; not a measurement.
{"conductor": "TaN (WC type)", "boundary": "(31-42) twin boundary", "disorientation_deg": 59, "series": ["The resistance of grain boundaries in TaN (WC type): twins by 180° about the boundary's normal", "The resistance of the (31-42) twin boundary in WC type conductors"], "method": "Landauer transmission at zero bias between two semi-infinite perfect crystals, from plane-wave PAW DFT in our DFT code, in r²SCAN, PBEsol and LAK (the meta-GGA of Lebeda, Aschebrock and Kümmel), all on one structure. The junction's potential comes from a slab of 214 atoms, with about 25 Å or more of each crystal, k-points that span 57 Å or more, Fermi–Dirac occupations at 300 K and no search for lower electronic states. Each crystal's potential comes from a bulk run of its own. The plane waves fade out smoothly around 510 eV in r²SCAN, 480 eV in PBEsol and 570 eV in LAK. The conductance per area, G, is averaged over the electrons' energies at 300 K, with the atoms at rest, and is summed over 1,292 inequivalent k-points in r²SCAN, which the program refined. With G₁ and G₂ the perfect crystals' ballistic conductances, the specific resistance is 1/G − (1/G₁ + 1/G₂)/2, a formula that takes the arriving electrons' directions to be randomised. 1 fΩ m² is 10⁻¹⁵ Ω m². In r²SCAN, PBEsol and LAK we left out the program's second self-consistent run, at 300 K and on refined k-points.", "structure_found_by": "The clean boundary is flat, ordered and at 0 K. 1,615 trials on interatomic potentials, ranked by the learned potential PET-MAD, proposed its forms, at the crystal's own composition. r²SCAN relaxed the best in a periodic bicrystal, whose boundaries are about 13 Å apart, and this is the lowest that ended soundly, or the simplest that ties with it. It was then set between two perfect crystals at r²SCAN's lattice, which were held at the offset of that bicrystal's grains, and r²SCAN relaxed the 18 Å between them again, in a slab with about 7 Å or more of each.", "tests": "On 15 ordered grain boundaries in 11 conductors, 25 Å of each crystal in the slab changed the resistance by at most 0.5%. Relaxing a region about 10 Å thicker around each of those boundaries changed its resistance by at most 2%. As a second code, SIESTA with TBtrans repeated 200 of our smaller ordered boundaries in PBEsol, on the same structures and by the same formula. Of those, 95 had a guest, and 183 were drawn at random. It gave no result on 2 more. Our DFT code's whole resistance differed from SIESTA's by a median 1.3%, and by at most 20%.", "lab_check": "We found no usable measurement of the resistance of a boundary or fault in such a compound. On elemental metals' clean boundaries this method missed its lab check, as in earlier studies, since real polycrystals resisted up to several times as much.", "doubts": ["Some of these results are doubtful; see the notes after them."], "results": {"r²SCAN": {"specific_resistance_fOhm_m2": 115, "conductance_per_fOhm_m2": 0.0069, "perfect_crystal's_ballistic_conductance_per_fOhm_m2": 0.0331, "percent_of_channels_reflected": 79.1, "program's_estimate_of_the_k_sum's_error_in_the_conductance_percent": 1.0}, "PBEsol": {"specific_resistance_fOhm_m2": 58.5, "conductance_per_fOhm_m2": 0.01226, "perfect_crystal's_ballistic_conductance_per_fOhm_m2": 0.0434, "percent_of_channels_reflected": 71.7, "program's_estimate_of_the_k_sum's_error_in_the_conductance_percent": 0.9}, "LAK": {"specific_resistance_fOhm_m2": 152, "conductance_per_fOhm_m2": 0.005289, "perfect_crystal's_ballistic_conductance_per_fOhm_m2": 0.0272, "percent_of_channels_reflected": 80.6, "program's_estimate_of_the_k_sum's_error_in_the_conductance_percent": 1.0}, "PBEsol+SOC": {"no_result": "It ran out of memory."}}, "range_across_methods_as_percent_of_their_mean": 86.5, "resistivity_that_one_such_boundary_across_a_line_every_10_nm_would_add_uOhm_cm": {"r²SCAN": 1150, "PBEsol": 585, "LAK": 1520}, "copper_calculated_likewise": {"boundary": "Σ5 (210)[001] symmetric tilt boundary", "specific_resistance_fOhm_m2": {"r²SCAN": 0.142, "PBEsol": 0.14, "LAK": 0.146}, "this_boundary's_over_that": {"r²SCAN": 810, "PBEsol": 420, "LAK": 1000}}, "the_boundary": {"about": "In r²SCAN, for the clean boundary in the periodic bicrystal. A bond joins unlike atoms within 2.78 Å. An atom is disturbed if its neighbours lie, as a root mean square, over a tenth of the shortest bond from their places in either grain.", "lattice_constants_A": [2.937, 2.937, 2.885], "energy_J_m2": 3.222, "excess_volume_A3_per_A2": 0.65, "repeat's_area_A2": 34.0, "the_boundary's_plane_is": "no mirror or glide plane", "disturbed_atoms_per_nm2": 58.8, "net_bonds_missing_per_nm2": 26.5, "shortest_distances_A": {"bicrystal": {"N–N": 2.68, "N–Ta": 1.94, "Ta–Ta": 2.68}, "bulk": {"N–N": 2.88, "N–Ta": 2.23, "Ta–Ta": 2.88}}}, "its_electrons": {"method": "r²SCAN", "percent_reflected_at_0.15_eV_below_the_Fermi_level_at_it_and_0.15_eV_above": [63, 82, 93], "least_and_most_Bader_charge_e": {"between_the_crystals": {"N": [-1.74, -1.62], "Ta": [1.19, 1.92]}, "in_the_lower_crystal": {"Ta": 1.66, "N": -1.66}}}, "structure": {"repeat_in_the_plane_A": [[5.8473, 0.0, 0.0], [2.8464, 5.8145, 0.0]], "lower_crystal": {"fills_the_heights_below_A": 3.579, "vectors_A": [[5.8473, 0.0, 0.0], [2.8464, 5.8145, 0.0], [3.6352, 1.8244, 0.6336]], "atoms_A": [["Ta", 3.448, 2.005, 4.107], ["N", 3.474, 1.303, 6.219]]}, "atoms_between_A": [["N", 6.32, 5.634, 3.686], ["Ta", 3.448, 2.005, 4.108], ["N", 1.261, 1.646, 4.32], ["Ta", 7.083, 3.831, 4.743], ["N", 4.897, 3.469, 4.954], ["Ta", 4.871, 5.654, 5.373], ["N", 2.685, 5.296, 5.587], ["Ta", 5.66, 1.666, 6.011], ["N", 3.479, 1.307, 6.215], ["Ta", 3.448, 3.494, 6.648], ["N", 7.105, 3.137, 6.853], ["Ta", 7.085, 5.314, 7.284], ["N", 4.893, 4.951, 7.481], ["Ta", 2.028, 1.315, 7.891], ["N", 5.684, 0.969, 8.133], ["Ta", 5.655, 3.164, 8.571], ["N", 3.489, 2.788, 8.728], ["Ta", 3.454, 4.998, 9.211], ["N", 7.089, 4.647, 9.413], ["Ta", 4.228, 1.0, 9.834], ["N", 2.099, 0.64, 9.904], ["Ta", 2.01, 2.802, 10.353], ["N", 5.674, 2.536, 10.694], ["Ta", 5.532, 4.66, 11.133], ["N", 3.477, 4.183, 11.22], ["N", 3.955, 0.392, 11.815], ["Ta", 3.966, 2.409, 12.386], ["Ta", 0.986, 1.917, 12.664], ["Ta", 8.308, 5.341, 12.675], ["N", 5.755, 3.592, 13.202], ["N", 2.563, 1.658, 13.906], ["Ta", 5.237, 5.248, 14.222], ["N", 7.373, 5.52, 14.586], ["Ta", 7.484, 3.418, 14.914], ["N", 3.791, 3.882, 15.222], ["Ta", 3.886, 1.645, 15.502], ["N", 6.022, 2.05, 15.836], ["Ta", 3.027, 5.655, 16.128], ["N", 2.38, 0.198, 16.347], ["Ta", 5.25, 3.814, 16.804], ["N", 7.433, 4.166, 17.029], ["Ta", 1.614, 1.989, 17.43], ["N", 3.806, 2.348, 17.642], ["Ta", 3.828, 0.165, 18.055], ["N", 6.015, 0.522, 18.273], ["Ta", 3.034, 4.155, 18.697], ["N", 5.222, 4.517, 18.912], ["Ta", 5.246, 2.327, 19.337], ["N", 1.586, 2.689, 19.548], ["Ta", 1.612, 0.503, 19.965], ["N", 3.797, 0.863, 20.179], ["Ta", 6.669, 4.494, 20.599], ["N", 3.008, 4.854, 20.813], ["Ta", 3.033, 2.669, 21.234], ["N", 5.22, 3.03, 21.449], ["Ta", 5.246, 0.844, 21.868]], "upper_crystal": {"fills_the_heights_above_A": 21.975, "vectors_A": [[-5.8473, 0.0, 0.0], [-2.8464, -5.8145, 0.0], [-3.6352, -1.8244, 0.6336]], "atoms_A": [["Ta", 5.246, 3.81, 16.8], ["N", 5.22, 4.512, 18.912]]}}, "notes_on_the_results": {"doubts": ["Few or none of the search's random starts led straight to this form, so a lower one may well exist.", "In r²SCAN, PBEsol and LAK: a crystal has few channels. "]}, "run_times": ["r²SCAN relaxation between two leads, in our DFT code (100 atoms): 562 s on 32 vCPUs (AMD EPYC 9755).", "r²SCAN transmission in our DFT code (214 atoms): 391 s on one H100.", "PBEsol transmission in our DFT code (214 atoms): 379 s on one H100.", "LAK transmission in our DFT code (214 atoms): 401 s on one H100.", "transmission in our DFT code, with no result as it ran out of memory, 2 runs: 44 to 46 s each on one H100.", "PBEsol+SOC transmission in our DFT code, in which at least one calculation stopped for want of memory, 2 runs: 2 to 3 s each on 32 vCPUs (AMD EPYC)."]}